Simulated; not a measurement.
{"formula": "Sr2Rh2ZnIn", "space_group": "Ibam", "property": "Bader charges", "method": {"name": "r²SCAN, with Bader's analysis of the density", "program": "our DFT code", "known_error": "In our tests on over 100 crystals, our DFT code's and VASP's mean charges of an element differed by 0.01 e in the median, and by about 0.3 e at most, in perchlorates, where our DFT code's match a calculation with all the electrons."}, "notes": ["A Bader charge is not an oxidation state: in a salt it's usually smaller, and in an alloy it also counts how the atoms share the space.", "Our own script averages the atoms' charges, and gives any maximum of the density on a bond between two like atoms of a non-metal or metalloid to those atoms.", "Electrons between the atoms, as in an electride, count as an atom's unless the density has a maximum there."], "structure": {"cell": {"a": 6.278, "b": 14.465, "c": 6.287}, "sites": [["Sr", "8j", 0.2425, 0.1714, 0], ["Rh", "8j", 0.2324, 0.9021, 0], ["Zn", "4a", 0, 0, 0.25], ["In", "4b", 0.5, 0, 0.25]], "relaxed_in": "r²SCAN", "starting_structure": "a calculated one from the Alexandria database"}, "values": {"mean_charges_e": {"Sr": 1.27, "Rh": -1.44, "Zn": 0.11, "In": 0.25}, "mean_basin_volumes_Å3": {"Sr": 21.3, "Rh": 31.9, "Zn": 15.8, "In": 20.6}}, "ground_state": {"method": "r²SCAN", "program": "our DFT code", "energy_above_hull_meV_per_atom": 89, "magnetic_order": "none"}, "run_times": {"this_property": ["Our DFT code, r²SCAN single point with Bader charges (12 atoms, 320 k-points): 10 s on 16 vCPUs (AMD EPYC)."]}}